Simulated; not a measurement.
{"title": "Ga in place of Al, by its depth in AlN(000-1)-2×2 with Al adatoms", "sort": "surface segregation", "process": "epitaxy on AlN from the vapour, or its doping, pretreatment or contamination", "equation": "Ga (deep) + Al (shallow) → Ga (shallow) + Al (deep)", "surface": "AlN(000-1)-2×2 with Al adatoms: the face that ends in N, with one adatom over a hollow and one rest atom in each 2×2 unit. It is clean.", "series": [{"series": "surface segregation, as the face changes (dopant: Ga; its sublattice: cation sites; crystal: AlN; cover: none)", "what_changes": "the face", "here": "(000-1)-2×2 with metal adatoms"}, {"series": "surface segregation, as the dopant changes (its sublattice: cation sites; crystal: AlN; face: (000-1)-2×2 with metal adatoms; cover: none)", "what_changes": "the dopant", "here": "Ga"}], "method": {"slab": "The slab has 10 atomic layers, and was built at the bulk's r²SCAN+rVV10 lattice constants. Its lowest two layers are held, as is the underside's ending of H on three dangling bonds in four and NH₃ on the fourth. The top's reconstruction and cover were chosen, and weren't tested against others. The dopant was relaxed from the lattice's sites. No other form, such as an interstitial, was searched for. For this record DFT relaxed all but the 45 held atoms of the slab's 144 (Al₆₂GaN₆₃H₁₈), in a periodic cell of 10.75 by 10.75 Å at 120° (1.00 nm²) that is 27.5 Å high.", "dft": "Plane-wave PAW DFT in our DFT code, with a cutoff of 510 eV (around which the plane waves fade out), a 2×2 mesh of k-points shifted from Γ by 0.5 and 0.5 of a step, Gaussian smearing of 0.02 eV and a dipole correction. Structures were converged on r²SCAN+rVV10's own forces, to 0.03 eV/Å unless a doubt says otherwise, by our optimiser, in which a learned potential only chooses the next point. Each energy is then a single point with a search for lower electronic states, magnetic ones included. The values in HSE06-D3(BJ), rev-vdW-DF2, RPBE and ωB97M-V are such single points on r²SCAN+rVV10's structures, and not those methods' own minima or saddles. RPBE has no dispersion term, so can put a state that dispersion binds, as it does a large adsorbed molecule, far too high.", "search": "Each slab was relaxed by DFT from the built lattice, with no search for rebuilt forms, so a lower form may exist."}, "known_errors": ["This sort of step missed our check against measurements. Against 6 measured segregation enthalpies on Si(001) and Ge(001), r²SCAN+rVV10 was off by 0.29 eV on average (53% of their mean size), and too low in 4. On the same structures the error was 0.30 eV (53%) in HSE06-D3(BJ), 0.26 eV (47%) in rev-vdW-DF2, 0.28 eV (51%) in RPBE. Of 9 differences over 0.3 eV between those cases, r²SCAN+rVV10 had the right sign in 8, and was off by 0.39 eV (72%) on average. The references are all one laboratory's, from growth that may not have reached equilibrium, and no compound was checked.", "On our structures, mostly of non-metals, VASP's single points repeated 133 of r²SCAN+rVV10's barriers to 0.008 eV on average (1% of their mean size), and 159 reaction energies to 0.012 eV (1%). A finer k-mesh moved such values by under 0.01 eV on average (under 1%), and by 0.17 eV at most.", "Segregation energies can depend more on the k-mesh than that average, where the dopant gives a carrier. A dopant can also give its carrier to the surface's own states, and its energy then needn't have levelled off by the deep reference's layer.", "Energies are electronic ones, extrapolated to no smearing, with no zero-point, thermal or entropy terms and no spin–orbit coupling. They hold for this slab and coverage, and the slab's size wasn't varied for this case."], "values": [{"quantity": "segregation energy to an adatom's place", "definition": "The neutral slab's energy with the Ga atom there, less that with it in the sixth atomic layer, so it's negative where the shallower site is favoured. There is one Ga atom to 100 Å² of the face, so neither state is the dilute bulk's. Where a layer has several such sites, the lowest counts.", "eV": {"r²SCAN+rVV10": -0.39, "HSE06-D3(BJ)": -0.37, "rev-vdW-DF2": -0.5, "RPBE": -0.54}, "agreement": "The slab's 3 methods with dispersion agree on the sign, and span 0.13 eV, or 33% of r²SCAN+rVV10's value. RPBE, without dispersion, has the same sign as r²SCAN+rVV10."}, {"quantity": "segregation energy to the second atomic layer", "definition": "As for the value before, at this site.", "eV": {"r²SCAN+rVV10": -0.09, "HSE06-D3(BJ)": -0.15, "rev-vdW-DF2": -0.12, "RPBE": -0.14, "ωB97M-V": -0.11}, "agreement": "The slab's 4 methods with dispersion agree on the sign, and span 0.06 eV. RPBE, without dispersion, has the same sign as r²SCAN+rVV10."}, {"quantity": "segregation energy to the fourth atomic layer", "definition": "As for the value before, at this site.", "eV": {"r²SCAN+rVV10": 0.0, "HSE06-D3(BJ)": 0.0, "rev-vdW-DF2": 0.0, "RPBE": -0.01, "ωB97M-V": 0.0}, "agreement": "The slab's 4 methods with dispersion span 0.00 eV."}], "states": {"about": "All of these are r²SCAN+rVV10's, unless a key names another method. An atom's number is its place in the cell, and a bonded neighbour is any atom within about 1.3 times the sum of the covalent radii, which at a saddle can be a mere contact. A slab's gap and edges are those of the whole thin slab at its k-points, surface states and underside included, so they aren't the material's own. Those points omit Γ, so they can overstate even the slab's gap, and serve only to compare states. The dipole is the whole cell's, and is positive where its positive end is on top.", "each": [{"state": "Ga in an adatom's place", "formula": "Al₆₂GaN₆₃H₁₈", "forms_relaxed_by_dft": 1, "bonded_neighbours_Å": {"Ga143": "N5 1.95, N10 1.95, N8 1.95"}, "bader_charges_e": {"Ga143": 1.34}, "gap_eV": {"r²SCAN+rVV10": 0.86, "HSE06-D3(BJ)": 1.52}, "band_edges_from_the_vacuum_eV": {"r²SCAN+rVV10": {"highest_filled": -4.23, "lowest_empty": -3.37}, "HSE06-D3(BJ)": {"highest_filled": -4.48, "lowest_empty": -2.96}}, "dipole_e_Å": 1.05, "positions_Å": "N5 1.84 3.19 18.88; N8 4.38 4.66 18.88; N10 1.84 6.12 18.88; Ga143 2.69 4.66 19.85"}, {"state": "Ga in the second atomic layer", "formula": "Al₆₂GaN₆₃H₁₈", "forms_relaxed_by_dft": 2, "bonded_neighbours_Å": {"Ga15": "N1 2.00, N3 2.00, N5 2.00, N27 2.05"}, "bader_charges_e": {"Ga15": 1.7}, "gap_eV": {"r²SCAN+rVV10": 1.48, "HSE06-D3(BJ)": 2.08}, "band_edges_from_the_vacuum_eV": {"r²SCAN+rVV10": {"highest_filled": -4.1, "lowest_empty": -2.62}, "HSE06-D3(BJ)": {"highest_filled": -4.42, "lowest_empty": -2.34}}, "dipole_e_Å": 1.12, "positions_Å": "N1 1.87 -0.14 18.94; N3 -1.06 1.55 18.94; N5 1.87 3.25 18.94; Ga15 0.90 1.55 18.54; N27 0.90 1.55 16.48"}, {"state": "Ga in the fourth atomic layer", "formula": "Al₆₂GaN₆₃H₁₈", "forms_relaxed_by_dft": 2, "bonded_neighbours_Å": {"Ga41": "N30 1.93, N31 1.93, N53 1.94, N27 1.98"}, "bader_charges_e": {"Ga41": 1.65}, "gap_eV": {"r²SCAN+rVV10": 1.54, "HSE06-D3(BJ)": 2.15}, "band_edges_from_the_vacuum_eV": {"r²SCAN+rVV10": {"highest_filled": -4.15, "lowest_empty": -2.61}, "HSE06-D3(BJ)": {"highest_filled": -4.49, "lowest_empty": -2.34}}, "dipole_e_Å": 1.09, "positions_Å": "N27 0.87 1.51 16.55; N30 3.62 3.11 16.33; N31 0.88 4.69 16.33; Ga41 1.78 3.08 15.76; N53 1.79 3.09 13.83"}, {"state": "Ga in the sixth atomic layer", "formula": "Al₆₂GaN₆₃H₁₈", "forms_relaxed_by_dft": 2, "bonded_neighbours_Å": {"Ga66": "N78 1.93, N52 1.94, N53 1.95, N56 1.95"}, "bader_charges_e": {"Ga66": 1.66}, "gap_eV": {"r²SCAN+rVV10": 1.54, "HSE06-D3(BJ)": 2.15}, "band_edges_from_the_vacuum_eV": {"r²SCAN+rVV10": {"highest_filled": -4.15, "lowest_empty": -2.61}, "HSE06-D3(BJ)": {"highest_filled": -4.48, "lowest_empty": -2.34}}, "dipole_e_Å": 1.09, "positions_Å": "N52 4.50 1.51 13.88; N53 1.74 3.09 13.90; N56 4.52 4.70 13.90; Ga66 3.58 3.11 13.26; N78 3.58 3.11 11.33"}]}, "run_times": ["r²SCAN+rVV10 relaxation in our DFT code, with the learned potential PET-MAD choosing the steps, 7 runs (144 atoms): 83 to 236 s each on 16 vCPUs (AMD EPYC, Intel Xeon).", "r²SCAN+rVV10 single point in our DFT code, with a search for lower electronic states, 7 runs (144 atoms): 94 to 174 s each on 16 vCPUs (AMD EPYC, Intel Xeon).", "rev-vdW-DF2 single point in our DFT code, with a search for lower electronic states, 4 runs (144 atoms): 49 to 78 s each on 16 vCPUs (AMD EPYC).", "RPBE single point in our DFT code, with a search for lower electronic states, 4 runs (144 atoms): 53 to 119 s each on 16 vCPUs (AMD EPYC, Intel Xeon).", "HSE06-D3(BJ) single point in our DFT code, with a search for lower electronic states, 4 runs (144 atoms): 318 to 388 s each on 16 vCPUs (AMD EPYC).", "ωB97M-V single point in our DFT code, with a search for lower electronic states, 3 runs (144 atoms): 1,561 to 4,429 s each on 16 vCPUs (AMD EPYC, Intel Xeon)."]}